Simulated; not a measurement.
{"material": "GaN with Sc on 41.7% of the cation sites, as a (0001) film at +1% biaxial strain", "series": ["GaN with n Sc on cation sites, in a cell of 48 formula units, as a film at +1% strain: the number n changes", "GaN with 20 Sc on cation sites, in a cell of 48 formula units, as a film: the strain changes"], "method": "Plane-wave PAW DFT in our DFT code, with static nuclei, in a neutral periodic cell of 48 formula units, Ga28Sc20N48. Structures were searched with the learned potential PET-MAD, which also proposed the steps, and relaxed on r²SCAN+rVV10's forces at the k-point (¼, ¼, ¼). Values in r²SCAN, PBEsol and LDA are each relaxed again in that functional, on its own lattice, and HSE06's are single points on the r²SCAN+rVV10 structures. Energies, gaps and charges are taken on four k-points that include Γ, after a search for lower electronic states, which also tries spin in the main method, and in the others if the gap is narrow. A gap is between the last filled and the first empty level there, a defect's included. The smooth cutoff is centred at 570 eV, or 510 eV in HSE06. The film is a bulk cell with no surfaces, whose plane is held at this strain from the same composition's stress-free wurtzite phase (positive is tensile). Its height is free. The cations are in one fixed quasi-random arrangement. Coordinations are Hoppe's effective ones, with their weighted bond lengths. The layered structure is the wurtzite's own cell, relaxed with each column's mean buckling held at zero, so it needn't be a minimum. Two cells' levels are lined up by the mean electrostatic potential at their N atoms. There is no vibrational, surface or interface energy.", "known_errors": ["The checks against measurements give mean differences, for r²SCAN+rVV10 unless another method is named. Our marks were set beforehand. A value's is in brackets, and changes between compositions or stresses have to be within 50% of their size, with 80% going the right way.", "The lattice constant a, against AlScN and GaScN films: 0.8% off on 13 values (mark 1%); the changes are 31% off; 9 of 9 go the right way. This met our marks.", "The ratio c/a, against AlScN, AlBN, GaScN and ZnMgO films: 0.9% off on 20 values (mark 1.5%); the changes are 33% off; 12 of 12 go the right way. This met our marks.", "The HSE06 gap, against AlScN, AlBN, AlYN and ZnMgO films: 12% off on 13 values (mark 10%); the changes are 39% off; 7 of 8 go the right way. This missed our marks.", "The dopant's share past which rock salt is lower than wurtzite, against where it first appears in films: 33% off on 4 values (mark 25%). This missed our marks. It's 49% against 35 to 40% in AlScN, 37% against 58% in ZnMgO, and 19% against 30% in AlCrN.", "Other dopants weren't checked, nor the effects of vacancies or strain.", "VASP's r²SCAN+rVV10 differs by 1% on 7 energies (of 339 meV per formula unit on average).", "In undoped crystals, on 33 energies (of 350 meV per formula unit on average), the differences from the RPA are 3% for r²SCAN+rVV10, 5% for r²SCAN, 9% for PBEsol, 6% for LDA and 4% for HSE06.", "A doped cell's stress-free phases are searched twice, the second time harder. So a lower form may remain.", "Another quasi-random arrangement of the dopants changed 36 energies between phases by 5% on average, and 27 meV per formula unit at most."], "energy_over_the_wurtzite_phase_meV_per_formula_unit": {"layered hexagonal (held flat)": {"r²SCAN+rVV10": 203.7, "r²SCAN": 213.7, "PBEsol": 187.4, "LDA": 186.8, "HSE06": 214.9, "methods_agree_on_the_sign": "yes"}}, "lowest_of_these": {"r²SCAN+rVV10": "wurtzite", "r²SCAN": "wurtzite", "PBEsol": "wurtzite", "LDA": "wurtzite", "HSE06": "wurtzite"}, "changes": {"from": "GaN with Sc on 41.7% of the cation sites, as a (0001) film at 0% biaxial strain", "the layered hexagonal (held flat) phase's energy over the wurtzite phase's, in meV per formula unit": {"r²SCAN+rVV10": -54.0, "r²SCAN": -52.6, "PBEsol": -52.8, "LDA": -55.3, "HSE06": -53.5, "methods_agree_on_the_sign": "yes"}, "the wurtzite phase's gap, in eV": {"r²SCAN+rVV10": -0.16, "r²SCAN": -0.16, "PBEsol": -0.15, "LDA": -0.16, "HSE06": -0.17, "methods_agree_on_the_sign": "yes"}, "the wurtzite phase's last filled and first empty levels, in eV": {"HSE06": [0.12, -0.05]}}, "phases": {"wurtzite": {"search": "PET-MAD relaxed 17 starts, of which 17 kept this phase, and r²SCAN+rVV10 refined 1.", "r²SCAN+rVV10": {"a_A": 3.366, "c_A": 5.112, "c_over_a": 1.519, "mean_u": 0.3958, "least_and_most_buckling_of_a_column_A": [0.4, 0.61], "volume_per_cation_site_A3": 25.08, "by_element": {"Ga": {"coordination": 4.0, "bond_A": 1.971, "bader_charge_e": 1.64}, "Sc": {"coordination": 4.0, "bond_A": 2.086, "bader_charge_e": 1.89}, "N": {"coordination": 3.9, "bond_A": 2.011, "bader_charge_e": -1.74}}, "mean_stress_in_the_plane_GPa": 2.4}, "r²SCAN": {"a_A": 3.371, "c_A": 5.137}, "PBEsol": {"a_A": 3.365, "c_A": 5.109}, "LDA": {"a_A": 3.336, "c_A": 5.049}, "gap_eV": {"r²SCAN+rVV10": 2.86, "r²SCAN": 2.88, "PBEsol": 2.43, "LDA": 2.6, "HSE06": 3.65}}, "layered hexagonal (held flat)": {"r²SCAN+rVV10": {"a_A": 3.366, "c_A": 4.71, "c_over_a": 1.399, "mean_u": 0.5, "least_and_most_buckling_of_a_column_A": [0.0, 0.0], "volume_per_cation_site_A3": 23.11, "by_element": {"Ga": {"coordination": 3.3, "bond_A": 1.911, "bader_charge_e": 1.67}, "Sc": {"coordination": 4.3, "bond_A": 2.073, "bader_charge_e": 1.88}, "N": {"coordination": 3.6, "bond_A": 1.969, "bader_charge_e": -1.76}}, "mean_stress_in_the_plane_GPa": -15.0}, "r²SCAN": {"a_A": 3.371, "c_A": 4.742}, "PBEsol": {"a_A": 3.365, "c_A": 4.699}, "LDA": {"a_A": 3.336, "c_A": 4.642}, "gap_eV": {"r²SCAN+rVV10": 2.14, "r²SCAN": 2.17, "PBEsol": 1.73, "LDA": 1.69, "HSE06": 2.94}, "last_filled_and_first_empty_levels'_shifts_from_the_wurtzite_phase_eV": {"HSE06": [0.84, 0.13]}}}, "r²SCAN+rVV10_structure_of_the_wurtzite_phase": {"cell_A": [[10.099, 0.0, 0.0], [0.0, 11.661, 0.0], [0.0, 0.0, 10.224]], "fractional_positions": {"Ga": "0.9984 0.0037 0.0000; 0.1672 0.2429 0.9999; 0.9938 0.0042 0.5048; 0.1544 0.2534 0.5054; 0.9954 0.1686 0.7552; 0.1609 0.4130 0.7547; 0.9953 0.6685 0.2561; 0.1586 0.9192 0.2549; 0.9927 0.4961 0.5085; 0.9970 0.6684 0.7480; 0.1616 0.9207 0.7506; 0.3341 0.1711 0.2601; 0.5018 0.4107 0.2608; 0.5100 0.2481 0.5072; 0.5011 0.7507 0.0034; 0.5086 0.9209 0.2545; 0.5024 0.9133 0.7505; 0.8338 0.2503 0.0001; 0.6742 0.0014 0.5077; 0.8339 0.2498 0.5084; 0.6744 0.1649 0.7542; 0.8323 0.4158 0.7540; 0.6622 0.4961 0.0008; 0.8360 0.9124 0.2553; 0.6787 0.5003 0.5046; 0.8322 0.7478 0.5051; 0.6721 0.6680 0.7568; 0.8394 0.9189 0.7488", "Sc": "0.0013 0.1608 0.2469; 0.1617 0.4130 0.2431; 0.9965 0.4980 0.9870; 0.1605 0.7572 0.9997; 0.1554 0.7539 0.4947; 0.3319 0.0004 0.0042; 0.4992 0.2520 0.9935; 0.3338 0.0021 0.4837; 0.3290 0.1639 0.7357; 0.5077 0.4181 0.7355; 0.3379 0.4975 0.9986; 0.3335 0.6706 0.2473; 0.3282 0.4945 0.4929; 0.5116 0.7524 0.4970; 0.3326 0.6709 0.7472; 0.6720 0.9966 0.9907; 0.6672 0.1635 0.2501; 0.8313 0.4176 0.2484; 0.8359 0.7527 0.9927; 0.6700 0.6652 0.2407", "N": "0.9966 0.9902 0.1907; 0.1751 0.2402 0.1914; 0.9944 0.1667 0.4510; 0.1489 0.4126 0.4466; 0.9990 0.0054 0.6950; 0.1508 0.2540 0.6955; 0.9983 0.1682 0.9485; 0.1676 0.4042 0.9494; 0.9974 0.5117 0.1893; 0.1572 0.7558 0.2089; 0.9867 0.6577 0.4492; 0.1509 0.9265 0.4437; 0.9979 0.5001 0.7043; 0.1556 0.7568 0.7010; 0.0007 0.6667 0.9364; 0.1579 0.9277 0.9417; 0.3347 0.0021 0.2169; 0.4927 0.2506 0.2009; 0.3318 0.1828 0.4577; 0.5152 0.4124 0.4583; 0.3339 0.9870 0.6922; 0.5126 0.2417 0.6999; 0.3269 0.1670 0.9382; 0.5071 0.4202 0.9362; 0.3412 0.4943 0.2104; 0.5020 0.7620 0.1985; 0.3335 0.6700 0.4542; 0.5165 0.9249 0.4447; 0.3216 0.4959 0.6998; 0.5140 0.7507 0.6993; 0.3367 0.6720 0.9568; 0.4991 0.9082 0.9415; 0.6735 0.9914 0.1946; 0.8352 0.2496 0.1900; 0.6724 0.1650 0.4546; 0.8344 0.4115 0.4535; 0.6708 0.9993 0.7018; 0.8335 0.2509 0.7002; 0.6752 0.1692 0.9469; 0.8212 0.4113 0.9457; 0.6541 0.4919 0.1917; 0.8423 0.7541 0.1956; 0.6791 0.6596 0.4436; 0.8344 0.9150 0.4494; 0.6828 0.5090 0.6951; 0.8338 0.7530 0.6994; 0.6602 0.6610 0.9522; 0.8465 0.9219 0.9367"}}, "run_times": ["one phase's search with PET-MAD, and its r²SCAN+rVV10 relaxations in our DFT code, 2 runs (96 atoms): 163 to 249 s each on 4 vCPUs (AMD EPYC).", "one phase's r²SCAN+rVV10 relaxations in our DFT code as a clamped film, with starts and steps from PET-MAD (96 atoms): 170 s on 8 vCPUs (AMD EPYC).", "one route's r²SCAN+rVV10 relaxations and elastic bands in our DFT code, with starts and steps from PET-MAD (96 atoms): 1,611 s on 8 vCPUs (Intel Xeon).", "r²SCAN+rVV10 single points in our DFT code, with a search for lower electronic states and Bader charges (96 atoms): 564 s on 8 vCPUs (AMD EPYC).", "the phases, bands and saddle relaxed again in r²SCAN, in our DFT code, with steps from PET-MAD (96 atoms): 1,274 s on 8 vCPUs (Intel Xeon).", "r²SCAN single points in our DFT code, with a search for lower electronic states (96 atoms): 421 s on 8 vCPUs (Intel Xeon).", "the phases, bands and saddle relaxed again in PBEsol, in our DFT code, with steps from PET-MAD (96 atoms): 534 s on 8 vCPUs (Intel Xeon).", "PBEsol single points in our DFT code, with a search for lower electronic states (96 atoms): 404 s on 8 vCPUs (Intel Xeon).", "the phases, bands and saddle relaxed again in LDA, in our DFT code, with steps from PET-MAD (96 atoms): 748 s on 8 vCPUs (Intel Xeon).", "LDA single points in our DFT code, with a search for lower electronic states (96 atoms): 91 s on 8 vCPUs (Intel Xeon).", "HSE06 single points in our DFT code, with a search for lower electronic states (96 atoms): 1,508 s on 16 vCPUs (Intel Xeon)."]}